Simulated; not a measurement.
{"material": "amorphous Hf₅₅Ta₂₇Si₁₈ oxide", "nominal_atomic_percent": {"Hf": 17.54, "O": 68.1, "Si": 5.74, "Ta": 8.61}, "how_its_cells_were_made": "The learned potential PET-MAD-S 1.6 cooled 6 melts of about 100 atoms (starting temperature 4200 to 4500 K) at 92 to 99 K/ps, with its pressure corrected to DFT's, to 45% of their starting temperature, and then to 300 K in a few ps. VASP, in r²SCAN+rVV10 without spin, then relaxed each glass's atoms and volume at 0 K. Springs kept the hot anions from pairing. So fast a quench leaves more disorder than a real glass has, and the composition may really crystallise or unmix.", "cell": "Number 1 of 6. One cell's values scatter about the glass's.", "atoms_in_the_cell": {"Hf": 17, "O": 66, "Si": 6, "Ta": 8}, "structure": {"method": "A learned potential's quench, last relaxed in r²SCAN+rVV10 by our DFT code.", "cubic_cell_side_angstrom": 10.919, "positions_angstrom": {"Hf": [[0.86, 9.14, 4.94], [1.13, 10.44, 0.41], [8.19, 6.05, 0.98], [9.47, 6.56, 4.28], [0.68, 1.71, 3.13], [2.5, 1.01, 5.59], [6.01, 9.84, 7.93], [4.37, 0.47, 2.18], [7.55, 2.34, 7.62], [10.36, 3.0, 6.09], [0.07, 1.01, 8.63], [7.96, 0.78, 10.87], [5.53, 3.1, 10.69], [2.35, 2.84, 0.4], [9.59, 9.32, 2.33], [7.11, 5.34, 6.55], [2.16, 6.2, 8.95]], "O": [[2.93, 5.01, 4.65], [5.71, 1.61, 1.02], [4.04, 10.35, 8.41], [6.41, 5.52, 2.15], [6.63, 4.97, 10.59], [10.47, 8.97, 0.42], [9.76, 2.28, 4.18], [0.3, 3.08, 8.15], [0.11, 5.64, 8.67], [5.51, 9.82, 5.96], [2.15, 7.52, 4.41], [2.59, 1.9, 2.24], [1.69, 0.8, 7.41], [3.82, 2.48, 10.08], [1.13, 1.44, 10.47], [10.69, 4.88, 5.34], [4.26, 1.8, 6.09], [9.11, 4.53, 1.83], [7.21, 3.12, 2.84], [2.13, 5.4, 7.08], [7.92, 9.27, 7.47], [7.2, 2.28, 9.68], [0.87, 8.72, 2.63], [10.89, 0.2, 1.91], [8.89, 1.98, 1.34], [1.06, 10.1, 9.29], [2.55, 7.92, 8.01], [1.33, 7.43, 10.32], [5.35, 4.2, 4.19], [4.11, 4.26, 1.08], [6.29, 3.82, 7.54], [8.7, 7.34, 2.48], [3.9, 0.29, 4.15], [6.3, 0.81, 7.39], [6.19, 0.72, 3.48], [9.86, 6.43, 0.05], [7.92, 9.86, 0.99], [2.54, 6.6, 1.84], [0.35, 6.2, 3.34], [0.4, 3.12, 1.62], [7.33, 7.5, 10.77], [1.08, 0.1, 4.28], [9.83, 8.6, 4.3], [8.66, 6.89, 6.15], [2.94, 10.51, 1.02], [5.48, 8.38, 9.34], [9.91, 3.61, 10.35], [5.3, 9.67, 1.68], [9.47, 0.42, 9.79], [5.25, 6.0, 6.03], [4.14, 5.74, 9.33], [7.76, 5.28, 4.4], [1.27, 2.52, 5.04], [2.5, 9.8, 6.01], [10.72, 9.74, 6.7], [5.0, 7.26, 0.56], [9.53, 1.49, 7.22], [0.27, 7.35, 6.06], [10.0, 8.06, 8.9], [8.7, 10.79, 3.33], [6.49, 10.54, 9.93], [7.01, 6.46, 8.17], [1.58, 4.34, 10.17], [8.65, 3.89, 6.66], [4.59, 6.6, 3.55], [7.35, 1.75, 5.4]], "Si": [[9.81, 3.32, 1.05], [4.47, 5.48, 4.75], [10.66, 7.67, 10.35], [6.73, 4.52, 3.39], [0.15, 4.21, 9.34], [1.51, 7.25, 2.88]], "Ta": [[2.41, 9.76, 7.93], [4.37, 6.03, 1.77], [6.27, 9.08, 0.23], [9.5, 8.37, 7.16], [5.56, 0.67, 5.37], [8.0, 1.56, 3.61], [5.84, 6.45, 9.59], [1.4, 5.86, 5.49]]}}, "density": {"method": "The volume that VASP's r²SCAN+rVV10 gave after the learned potential's quench.", "known_error": "It was 4% from the measured density (root mean square) in 45 oxide glasses and dense films.", "g_per_cm3": 7.28}, "thermal_conductivity": {"method": "Calculated by the harmonic theory of Allen and Feldman, in r²SCAN+rVV10 without spin, by our plane-wave PAW DFT code. That relaxed the cell's atoms again at its volume, to 0.003 eV/Å, and found its force constants by perturbation theory, at 500 eV and Γ. They were interpolated to 4×4×4 wavevectors, with the long-ranged forces of the Born charges. A mode's diffusivity sums its couplings to the others by the heat flux, and we gave that sum's delta function a Gaussian's standard deviation of 1.2 meV, which is four spacings of the lower half of the modes. The modes have Bose–Einstein statistics, and the structure is frozen at every temperature. Anharmonicity, the long free paths of sound waves, any electrons' heat and a film's interfaces are left out.", "known_error": "It usually reads low, and it failed its check on films. For about 55 bulk oxide glasses at room temperature, it gave a median 0.8 of the measured value, and 0.65 to 1.1 for eight in ten. About a quarter of those were measured as diffusivities, which we multiplied by our own heat capacities. For 19 oxide and nitride films the median was 0.8 too, but that range was 0.5 to 1.6, and it predicted the changes between one laboratory's films no better than assuming none. In–Zn and In–Ga–Zn oxides read 0.45 to 0.75, and no oxide of Hf or Zr could be checked. Other temperatures are nearly unchecked, and the cold values can be much lower still, as Si₃N₄'s was at 100 K.", "at_300_k_w_per_m_k": 0.648, "along_x_y_and_z_at_300_k_w_per_m_k": [0.671, 0.615, 0.657], "by_temperature_w_per_m_k": {"100 K": 0.329, "150 K": 0.445, "200 K": 0.533, "250 K": 0.598, "300 K": 0.648, "400 K": 0.712, "500 K": 0.751, "600 K": 0.775}}, "dielectric_response": {"method": "Perturbation theory in r²SCAN+rVV10 by our DFT code, on a shifted 2×2×2 mesh, with the ions' part from the harmonic modes at Γ. One soft mode can dominate that part in a cell.", "known_error": "These weren't themselves checked against measurements. In 356 oxide cells both constants were a median 2% above those of a method in VASP, whose static constant erred by about 25% against measured oxides. That one was 1.6 to 1.8 times too high for five of nine films with much La or Zr, and only 0.4 to 0.6 of the four highest measured constants, those of Nb₂O₅, SrTa₂O₆, LaLuO₃ and a bismuth borate.", "electronic_dielectric_constant": 3.74, "static_dielectric_constant": 14.3, "mean_born_charges_e": {"Hf": 5.03, "O": -2.26, "Si": 3.57, "Ta": 5.29}}, "run_times": ["r²SCAN+rVV10 relaxation, perturbation theory with a field and Allen–Feldman sums in our DFT code (97 atoms): 637 s on 16 vCPUs (AMD EPYC)."]}